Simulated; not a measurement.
{"formula": "CsTlO2", "space_group": "R-3m", "property": "electronic permittivity and Born charges", "method": {"name": "HSE06 perturbation theory, with the ions held, on the structure from r²SCAN", "program": "dft", "known_error": "In our tests of HSE06 on 19 crystals without moments, the electronic permittivity was typically 2% from the measured one, and at worst 35% too low."}, "notes": ["The indices and the reflectance, at normal incidence, hold well below the gap and above the vibrations, and the polarisability is by Clausius and Mossotti's relation. A single permittivity is a mean over directions, and the single index and the reflectance follow from the mean electronic permittivity. The principal indices are listed lowest first, and the birefringence is their spread.", "Tensors have x along a and y in the plane of a and b, and a Born tensor is that of the atom at its site's listed position, with a row for each direction of the field.", "The structure's stability wasn't tested in HSE06.", "The values leave out spin–orbit coupling.", "The remaining notes are on the crystal's structure and ground state.", "The gap in r²SCAN is typically 20 to 30% too narrow, by our tests."], "caution": "Some of these results are doubtful; see the notes after them.", "values": {"electronic_permittivity": 4.76, "refractive_index": 2.18, "principal_refractive_indices": [2.009, 2.264, 2.264], "birefringence": 0.255, "reflectance_below_the_gap": 0.138, "electronic_polarisability_Å3_per_formula_unit": 9.73, "electronic_permittivity_tensor": [[5.12, 0, 0], [0, 5.12, 0], [0, 0, 4.03]], "born_charges_e": [{"site": "Cs", "mean": 1.48, "tensor": [[1.17, 0, 0], [0, 1.17, 0], [0, 0, 2.1]]}, {"site": "Tl", "mean": 3.45, "tensor": [[4.13, 0, 0], [0, 4.13, 0], [0, 0, 2.07]]}, {"site": "O", "mean": -2.46, "tensor": [[-2.65, 0, 0], [0, -2.65, 0], [0, 0, -2.09]]}]}, "structure": {"cell": {"a": 3.551, "c": 20.112}, "sites": [["Cs", "3a", 0, 0, 0], ["Tl", "3b", 0, 0, 0.5], ["O", "6c", 0, 0, 0.2237]], "relaxed_in": "r²SCAN", "starting_structure": "a calculated one from the Materials Cloud three-dimensional crystals database, as copied in the data set Massive Atomic Diversity"}, "ground_state": {"method": "r²SCAN", "program": "dft", "energy_above_hull_meV_per_atom": 26, "magnetic_order": "none"}, "notes_on_the_results": {"notes": ["Those differ slightly, which adds to the error of any difference between the runs, and can by itself fail a check.", "The field's first k-mesh was too coarse, so HSE06's response is from a finer one.", "Where the gap without exact exchange is narrow or closed, as it is here, HSE06's electronic permittivity can be far off.", "The remaining notes are on the crystal's structure and ground state.", "The crystal lies 26 meV per atom above another structure of this formula, one from OQMD in space group C2/c."]}, "run_times": {"this_property": ["HSE06 single point (4 atoms, 64 k-points): 5 s on 16 vCPUs (Intel Xeon).", "HSE06 DFPT permittivity and Born charges with their ground state (4 atoms, 64 k-points): 1.9 min on 16 vCPUs (AMD EPYC).", "HSE06 DFPT permittivity and Born charges with their ground state (4 atoms, 256 k-points, further k-points of its own for the field's response): 41 s on 16 vCPUs (Intel Xeon).", "Together these used 42 vCPU-minutes."]}}